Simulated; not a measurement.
{"formula": "CsRbAuSb", "space_group": "P2_1/m", "property": "orbital make-up of the electronic states", "method": {"name": "r²SCAN+rVV10, with Löwdin's projections of the states", "program": "our DFT code", "known_error": "In our tests on 61 crystals, our DFT code and VASP agreed within 0.05 eV on a centre and 1 point on a share nine times in ten, but another choice of orbitals often changes a share by 10 to 60% of itself, and typically moves a centre by 0.1 eV, or by 0.3 for an early metal's d and 0.7 for a metal's p."}, "notes": ["Our DFT code projects the states on free atoms' orbitals, made orthogonal by Löwdin's method, and our own script averages over energy, so counts and shares are approximate.", "A shell's centre is the mean energy of the middle 80% of its filled states, over all its element's atoms, and its marks are the means around their 10% and 90% points. Its count includes its share of the bonds, so a formally empty shell has one too.", "The shares of the highest filled and the lowest empty state are means over any states that are degenerate with them. Those within 0.3 eV can differ, since a flatter band nearby can outweigh that state.", "The empty d shell of Cs isn't projected on, so the other atoms' shares take in part of that weight.", "These states are calculated without spin–orbit coupling, which would split Au 5d, Cs 5p, Rb 4p and Sb 5p.", "The remaining notes are on the crystal's structure and ground state.", "Without spin–orbit coupling, a narrow gap in r²SCAN+rVV10 of a compound of Sb, Te, Hg or Tl can be too wide as well as too narrow."], "caution": "Some of these results are doubtful; see the notes after them.", "values": {"filled_shells": {"Cs 5p": {"electrons_per_atom": 6.0, "centre_eV": -9.9, "lower_mark_eV": -10.3, "upper_mark_eV": -9.5}, "Rb 4p": {"electrons_per_atom": 6.0, "centre_eV": -12.2, "lower_mark_eV": -12.3, "upper_mark_eV": -12.1}, "Au 5d": {"electrons_per_atom": 9.8, "centre_eV": -3.8, "lower_mark_eV": -4.5, "upper_mark_eV": -3.1}, "Sb 5s": {"electrons_per_atom": 1.7, "centre_eV": -8.48, "lower_mark_eV": -9.5, "upper_mark_eV": -4.8}, "Sb 5p": {"electrons_per_atom": 4.4, "centre_eV": -1.42, "lower_mark_eV": -4.3, "upper_mark_eV": -0.3}}, "shares_within_0.3_eV_of_the_valence_band_top_percent": {"Sb 5p": 75, "Au 5d": 10, "the rest": 14}, "shares_within_0.3_eV_of_the_conduction_band_bottom_percent": {"Sb 5p": 7, "Sb 5s": 2, "the rest": 91}, "shares_of_the_highest_filled_state_percent": {"Sb 5p": 79, "Au 5d": 11, "the rest": 10}, "shares_of_the_lowest_empty_state_percent": {"Sb 5p": 10, "Sb 5s": 3, "the rest": 87}}, "structure": {"cell": {"a": 6.425, "b": 6.957, "c": 7.38, "beta": 110.24}, "sites": [["Cs", "2e", 0.4629, 0.25, 0.8553], ["Rb", "2e", 0.8152, 0.25, 0.5404], ["Au", "2a", 0, 0, 0], ["Sb", "2e", 0.2109, 0.25, 0.2726]], "relaxed_in": "r²SCAN+rVV10", "starting_structure": "a calculated one from the Open Quantum Materials Database"}, "ground_state": {"method": "r²SCAN+rVV10", "program": "our DFT code", "energy_above_hull_meV_per_atom": 0, "magnetic_order": "none"}, "notes_on_the_results": {"notes": ["Energies are from the valence-band top, and states are counted down to −12 eV, or −17 for Cs 5p, Rb 4p, Sb 5s and Sb 5p. A shell may have gaps between its marks, so its centre is a mean and needn't be a level. Weight in a distant band can pull a mark far out, and the centre too.", "The highest energy at which Cs 5p holds most of the states is −9.54 eV, and the next band begins 0.10 eV above that. The highest energy at which Rb 4p holds most of the states is −12.04 eV, and the next band begins 1.70 eV above that.", "The rest of the states lies in shells that aren't named, such as most elements' outer s, or in no orbital, as between the atoms. At the conduction-band bottom it is so large that the named shells are a poor description. Most metals' empty p shells aren't projected on, so their neighbours' counts and shares take in part of that weight."]}, "run_times": {"this_property": ["Our DFT code, r²SCAN+rVV10 single point with density of states (8 atoms, 4×4×4 k-mesh, 576-point k-mesh for the density of states): 42 s on 16 vCPUs (Intel Xeon)."]}}